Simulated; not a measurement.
{"formula": "Cu4Zn8In", "space_group": "I4/mmm", "property": "orbital make-up of the electronic states", "method": {"name": "r²SCAN, with Löwdin's projections of the states", "program": "our DFT code", "known_error": "In our tests on 61 crystals, our DFT code and VASP agreed within 0.05 eV on a centre and 1 point on a share nine times in ten, but another choice of orbitals often changes a share by 10 to 60% of itself, and typically moves a centre by 0.1 eV, or by 0.3 for an early metal's d and 0.7 for a metal's p."}, "notes": ["Our DFT code projects the states on free atoms' orbitals, made orthogonal by Löwdin's method, and our own script averages over energy, so counts and shares are approximate.", "A shell's centre is the mean energy of the middle 80% of its filled states, over all its element's atoms, and its marks are the means around their 10% and 90% points. Its count includes its share of the bonds, so a formally empty shell has one too.", "In our tests against measurement (in arXiv:1505.05245 and arXiv:2007.11150), r²SCAN put the d states of Zn and Cd 1.6 to 3.2 eV too high.", "Energies are from the Fermi level, and states are counted down to −12 eV, or −17 for Zn 3d, In 5s and In 5p. A shell may have gaps between its marks, so its centre is a mean and needn't be a level. Weight in a distant band can pull a mark far out, and the centre too.", "Densities of states are of both spins, and are converged to about 5%, except beside narrow peaks and in dips. Those at the Fermi level are averaged over about 0.1 eV, so beside a steep edge they take in its tail.", "These states are calculated without spin–orbit coupling, which would split In 5p."], "caution": "Some of these results are doubtful; see the notes after them.", "structure": {"cell": {"a": 8.555, "c": 5.019}, "sites": [["Cu", "8f", 0.25, 0.25, 0.25], ["Zn", "8i", 0.3463, 0, 0], ["Zn", "8j", 0.2761, 0.5, 0], ["In", "2a", 0, 0, 0]], "relaxed_in": "r²SCAN", "starting_structure": "a calculated one from the Alexandria database"}, "values": {"filled_shells": {"Cu 3d": {"electrons_per_atom": 9.8, "centre_eV": -3.75, "lower_mark_eV": -4.9, "upper_mark_eV": -2.8}, "Zn 3d": {"electrons_per_atom": 10.0, "centre_eV": -7.99, "lower_mark_eV": -8.5, "upper_mark_eV": -7.4}, "In 5s": {"electrons_per_atom": 1.6, "centre_eV": -5.7, "lower_mark_eV": -9.2, "upper_mark_eV": -1.5}, "In 5p": {"electrons_per_atom": 3.2, "centre_eV": -3.77, "lower_mark_eV": -8.2, "upper_mark_eV": -1.0}}, "states_at_the_fermi_level_per_eV_per_atom": 0.28, "mean_states_per_eV_per_atom_in_ranges_from_the_fermi_level": {"−1.5 to 0 eV": 0.24, "−0.3 to 0 eV": 0.23, "0 to 0.3 eV": 0.29, "0 to 1.5 eV": 0.3}, "shares_at_the_fermi_level_percent": {"Cu 3d": 8, "In 5s": 6, "In 5p": 5, "Zn 3d": 2, "the rest": 80}, "states_at_the_fermi_level_per_eV_per_atom_of_its_element": {"Cu 3d": 0.07, "Zn 3d": 0.007, "In 5s": 0.23, "In 5p": 0.18}}, "ground_state": {"method": "r²SCAN", "program": "our DFT code", "energy_above_hull_meV_per_atom": 66, "magnetic_order": "none"}, "notes_on_the_results": {"notes": ["Within 1.5 eV of the Fermi level the density of states, per eV and atom and averaged over about 0.1 eV, is highest (0.37) at +0.80 eV. Within 1.5 eV of the Fermi level it is lowest (0.18) at −0.60 eV.", "The rest of the states lies in shells that aren't named, such as most elements' outer s, or in no orbital, as between the atoms. At the Fermi level it is so large that the named shells are a poor description. Most metals' empty p shells aren't projected on, so their neighbours' counts and shares take in part of that weight."]}, "run_times": {"this_property": ["Our DFT code, r²SCAN single point with density of states (13 atoms, 8×8×8 k-mesh, 15×15×15 k-mesh for the density of states): 55 s on 16 vCPUs (Intel Xeon)."]}}